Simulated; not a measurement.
{"formula": "Mg2Ir5InSi2", "space_group": "P4/mbm", "property": "plasma frequency and Fermi velocity", "method": {"name": "r²SCAN", "program": "The DFT code and BoltzTraP2 26.3.1", "known_error": "In our tests on 28 metals, its plasma frequencies missed the measured ones by 13% in the median and were mostly too high, most of all in the magnets Fe and FeSn, at 1.7 and 2.6 times the measured."}, "notes": ["BoltzTraP2 interpolated the bands from 1188 irreducible k-points. The sums over the Fermi surface are at 300 K, without spin–orbit coupling. The plasma frequency is Drude's, unscreened. All electrons are taken to have one mean free path λ, which isn't calculated. Correlations that make electrons heavier are left out."], "structure": {"cell": {"a": 9.516, "c": 3.415}, "sites": [["Mg", "4g", 0.1722, 0.6722, 0], ["Ir", "2c", 0, 0.5, 0.5], ["Ir", "8j", 0.0726, 0.2122, 0.5], ["In", "2a", 0, 0, 0], ["Si", "4g", 0.3724, 0.8724, 0]], "relaxed_in": "r²SCAN", "starting_structure": "a calculated one from the Alexandria database"}, "values": {"plasma_frequency_eV": 4.41, "rms_fermi_velocity_1e5_m_per_s": 6.52, "resistivity_times_mean_free_path_1e-16_ohm_m2": 17.4, "lowest_plasma_frequency_eV": 2.7, "highest_plasma_frequency_eV": 6.61, "resistivity_times_mean_free_path_along_best_axis_1e-16_ohm_m2": 8.08, "resistivity_times_mean_free_path_along_worst_axis_1e-16_ohm_m2": 41.2}, "ground_state": {"method": "r²SCAN", "program": "dft", "energy_above_hull_meV_per_atom": 46, "magnetic_order": "none"}, "notes_on_the_results": {"notes": ["The plasma frequency is 2.70 eV in the ab plane and 6.61 along c, with a root mean square of 4.41. On their own k-mesh, these sums have 0.27 states per eV and atom at the Fermi level.", "The resistivity times λ is 41.2 × 10⁻¹⁶ Ω m² in the ab plane and 8.08 along c, with a harmonic mean of 17.4."]}, "run_times": {"this_property": ["r²SCAN single point with band energies, 10 runs (20 atoms, 144 k-points): from 23 s (bands at 84 k-points) to 2.6 min (bands at 320 k-points) on 16 vCPUs, summing to 10 min.", "BoltzTraP2, band interpolation and Boltzmann transport, 5 runs (20 atoms): from 4 s (10 bands, 40 irreducible k-points) to 16 s (11 bands, 1,188 irreducible k-points) on 4 vCPUs (AMD EPYC), summing to 37 s.", "Together these used 2.8 vCPU-hours."]}}